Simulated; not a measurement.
{"step": "SiN(CH3)2* → N(CH3)2* + Si*", "face": "Ti₅Si₃(0001)", "about": "Part of a network of reactions for the thermal atomic layer deposition of Ti5Si3 on itself. The slab was cut from the crystal at rev-vdW-DF2's lattice (a = 7.444, c = 5.105 Å), and is 7.7 Å thick, with its lowest 53% of atoms held and Si and Ti outermost. In rev-vdW-DF2 it had the lowest surface energy of 13 endings of 3 low-index faces that aren't polar, each in its smallest cell, at chemical potentials midway between those of the film's equilibria with its two neighbouring solids. It's a magnet in rev-vdW-DF2, with up to 0.3 μB on an atom, and the learned potentials that proposed its structures take no spin. In rev-vdW-DF2's tests of this slab with Cl, CO and an adatom, a finer k-mesh than the energies' moved an energy of adsorption by up to 0.005 eV (0.2%), and more held layers by 0.08 eV (3.8%), where the percentages are of those energies' mean size. The moments lie in the slab's held underside, and the calculated crystal has none. They vary by a few μB a cell with the method and the k-mesh, at little cost in energy. r²SCAN+rVV10 would make the clean slab a stronger magnet, and 10 meV an atom lower than without spin, but that state isn't used.", "method": "Plane-wave PAW DFT in our DFT code. rev-vdW-DF2 made the structures and vibrations, from starts that learned potentials proposed, and r²SCAN+rVV10, optB88-vdW and RPBE are single points on those structures. optB88-vdW is close kin to rev-vdW-DF2, so their agreement shows little, and RPBE has no dispersion, so it binds large fragments too weakly. A star marks what is adsorbed. Each fragment is alone in its cell on a clean face, where a film that grows is crowded and rough. Energies are electronic, with no zero-point energy unless they say so. The slab is Ti54Si36, with its lowest 48 atoms held, in a cell of 1.44 nm² by 25 Å, with a dipole correction. Its k-mesh is 2×2 shifted for structures and 3×3 shifted for energies, which are extrapolated from a Gaussian smearing of 0.2 eV. Each energy had a search for lower electronic states. rev-vdW-DF2's also tested for a magnet, and the other methods have spin only where it found one. Wavenumbers are with the slab held still, so by the reduced mass the stretch of a bond to one of its atoms is too low, by up to about half where that atom is much the lighter. Reactants and products are each at their lowest found, and apart, from runs that aren't among those timed here. Atoms count as bonded within 1.22 times the sum of their covalent radii plus 0.1 Å, and hollows of different stacking aren't told apart.", "search": "The learned potential PET-MAD began 18 scans and 40 guesses with the bonds half made, and refined the lowest, which it also tried at 24 other places. Another learned potential climbed from 32 copies of the lowest tops. DFT tried 3 of the lowest paths, and a lower one may exist. Moves between sites and conformers are taken to be faster than the step. One calculator jumped between all these structures, which is the likely cause of any warning on its trajectory's energy.", "known_errors": ["Against 15 barriers of small molecules on Ru, Rh, Ir and NiAl, derived from measurements (three are those of functionals that match molecular beams, one of them RPBE), the mean absolute error was 0.41 eV (46% of the mean size) in rev-vdW-DF2, 0.50 (55%) in r²SCAN+rVV10, 0.35 (39%) in optB88-vdW and 0.16 (18%) in RPBE. On average rev-vdW-DF2 put the 7 from the gas 0.56 eV (77%) too low, the 5 splittings on the surface 0.29 eV (31%) too low and the 3 recombinations 0.28 eV (22%) too high. In rev-vdW-DF2, 29 differences between them of over 0.2 eV (0.87 on average) were 58% off, and 86% had the right sign. So rev-vdW-DF2 missed our pass mark (0.2 eV and 25%, with differences under 50% off and 85% right in sign). RPBE met it. Trends between faces are barely tested. No measured case had a halogen, a precursor or a large ligand, or was on Mo or a silicide.", "A random 162 steps were searched again on PET-MAD alone, about three times as hard and from another seed. In rev-vdW-DF2 its top was over 0.1 eV lower (about 14% of a typical barrier) in 24, and that much higher in 11. Only 10 of the lower ones were converged saddles that lead to the products, and those were at most 0.5 eV lower.", "As a test of the program alone, VASP made r²SCAN+rVV10 single points on the same structures for 1099 steps of smaller fragments without spin. Its barriers differed from our DFT code's by a mean 0.004 eV (0.6% of their mean size), and by at most 0.03."], "outcome": "The top is a saddle that was converged on DFT's forces, with a negative curvature along its mode. DFT relaxations from its two sides gave the structures before and after it. Those could stop at 0.05 eV/Å, so either may be a shelf and no true minimum.", "top_above_the_reactants_eV": {"r²SCAN+rVV10": 1.06, "optB88-vdW": 0.99, "RPBE": 0.82}, "reaction_energy_eV": {"rev-vdW-DF2": -0.31, "r²SCAN+rVV10": -0.4, "optB88-vdW": -0.24, "RPBE": 0.0, "range": "0.40 eV, 168% of their mean size (0.16 eV without RPBE)", "signs": "too near zero to tell"}, "rates": {"about": "By transition-state theory, at kT/h over the highest in free energy of the top and the two sides, with no tunnelling, diffusion or count of equivalent paths. Where two fragments meet, a constant is per site, and is to be multiplied by both coverages. The adsorbate's atoms vibrate harmonically on a rigid slab, with imaginary modes and those under 50 cm⁻¹ raised to that, which understates the entropy of what is loosely bound.", "°C": [200, 300, 400], "forward": {"rev-vdW-DF2_zero_point_change_to_the_top_eV": -0.06, "rev-vdW-DF2_prefactor_over_the_top_at_300_°C_per_s": "1.7e+13", "log10_rate_constant_per_s": {"rev-vdW-DF2": [3.7, 5.4, 6.6], "r²SCAN+rVV10": [2.5, 4.4, 5.8], "optB88-vdW": [3.2, 5.0, 6.3], "RPBE": [5.0, 6.5, 7.6], "range": [2.5, 2.1, 1.8], "range_without_RPBE": [1.2, 1.0, 0.8]}}, "backward": {"rev-vdW-DF2_zero_point_change_to_the_top_eV": -0.01, "rev-vdW-DF2_prefactor_over_the_top_at_300_°C_per_s": "7.6e+13", "log10_rate_constant_per_s": {"rev-vdW-DF2": [0.5, 2.9, 4.6], "r²SCAN+rVV10": [-1.7, 1.1, 3.0], "optB88-vdW": [0.8, 3.1, 4.8], "RPBE": [5.1, 6.7, 7.8], "range": [6.8, 5.6, 4.8], "range_without_RPBE": [2.5, 2.0, 1.8]}}}, "in_rev-vdW-DF2": {"apart": {"SiN(CH3)2*": "N to 1 Ti; Si to 1 Si and 3 Ti", "N(CH3)2*": "C to 1 Ti (×2); H to 1 Ti (×2); N to 3 Ti", "Si*": "Si to 1 Si and 3 Ti"}, "along_the_path": {"before": {"eV_against_the_top_on_the_structures_mesh": -0.18, "parting_N5–Si10_Å": 1.95, "bonded": "N to 1 Ti; Si to 2 Si and 2 Ti"}, "top": {"eV_against_the_top_on_the_structures_mesh": 0.0, "parting_N5–Si10_Å": 2.52, "bonded": "N to 1 Ti; Si to 3 Si and 2 Ti"}, "after": {"eV_against_the_top_on_the_structures_mesh": -0.93, "parting_N5–Si10_Å": 4.48, "bonded": "C to 1 Ti (×2); H to 1 Ti (×2); N to 3 Ti; Si to 3 Si and 3 Ti"}}, "at_the_top": {"bonds_to_the_slab_Å": {"N5–Ti(s)": [2.0], "Si10–Si(s)": [2.58, 2.65, 2.84], "Si10–Ti(s)": [2.61, 2.91]}, "own_bonds_Å": {"C1–N5": 1.47, "N5–C6": 1.47}, "bader_charge_e": -0.48, "bader_charges_e": {"C1": 0.3, "N5": -1.1, "C6": 0.31, "Si10": -0.03}, "work_function_eV": {"clean": 4.54, "with_it": 4.26}, "d_band_centre_of_the_bonded_atoms_when_clean_eV": 1.08, "moment_of_the_cell_μB": {"clean": 2.07, "with_it": 1.49}, "largest_move_of_a_slab_atom_Å": 0.32, "wavenumbers_cm-1": "126i 75 93 104 143 183 202 237 253 267 335 498 909 1007 1052 1098 1099 1201 1371 1395 1416 1422 1434 1439 2883 2886 2931 2934 2995 3028", "structure_Å": "C1 0.00 0.00 2.87; H2 0.88 -0.11 2.22; H3 -0.20 -0.97 3.36; H4 0.23 0.74 3.66; N5 -1.18 0.41 2.10; C6 -2.32 0.52 3.02; H7 -3.21 0.90 2.50; H8 -2.55 -0.47 3.45; H9 -2.08 1.21 3.85; Si10 -0.79 2.78 1.33; Ti(s) -1.30 0.18 0.11; Ti(s) -0.82 3.00 -1.27; Si(s) -2.96 2.15 -0.06; Si(s) -0.49 5.27 0.00; Si(s) 1.01 1.56 -0.06"}}, "doubts": ["Some of these results are doubtful; see the notes after them."], "notes_on_the_results": {"doubts": ["SiN(CH3)2* has no spin in r²SCAN+rVV10, which would make the slab a stronger magnet. Its energy includes rev-vdW-DF2's change with spin less the clean slab's, of -0.01 eV.", "SiN(CH3)2* had the program's warning on its electronic state: unconfirmed state.", "N(CH3)2* has no spin in r²SCAN+rVV10, which would make the slab a stronger magnet. Its energy includes rev-vdW-DF2's change with spin less the clean slab's, of -0.04 eV.", "N(CH3)2* had the program's warning on its electronic state: unconfirmed state.", "Si* has no spin in r²SCAN+rVV10, which would make the slab a stronger magnet. Its energy includes rev-vdW-DF2's change with spin less the clean slab's, of -0.01 eV.", "Si* had the program's warning on its electronic state: unconfirmed state.", "The top has no spin in r²SCAN+rVV10, which would make the slab a stronger magnet. Its energy includes rev-vdW-DF2's change with spin less the clean slab's, of -0.02 eV.", "The top had the program's warning on its electronic state: unconfirmed state."]}, "run_times": ["a search for a fragment's poses with the learned potential PET-MAD (100 atoms): 600 s on 16 vCPUs (Intel Xeon).", "a search for a step's saddles with the learned potential PET-MAD (100 atoms): 1,313 s on 16 vCPUs (Intel Xeon).", "rev-vdW-DF2 search for a saddle and its ends in our DFT code, with the learned potential PET-MAD choosing the steps (100 atoms): 5,265 s on 16 vCPUs (AMD EPYC).", "rev-vdW-DF2 relaxation of a slab in our DFT code (90 atoms): 360 s on 16 vCPUs (AMD EPYC).", "rev-vdW-DF2 single point on a slab in our DFT code, with a search for lower electronic states, 5 runs (90 to 100 atoms): 38 to 9,352 s each on 16 vCPUs (AMD EPYC, Intel Xeon).", "r²SCAN+rVV10 single point on a slab in our DFT code, with a search for lower electronic states, 2 runs (90 to 100 atoms): 291 to 334 s each on 16 vCPUs (Intel Xeon).", "optB88-vdW single point on a slab in our DFT code, with a search for lower electronic states, 2 runs (90 to 100 atoms): 889 to 1,083 s each on 16 vCPUs (AMD EPYC).", "RPBE single point on a slab in our DFT code, with a search for lower electronic states, 2 runs (90 to 100 atoms): 1,175 to 1,527 s each on 16 vCPUs (AMD EPYC).", "searches for saddles and their ends with a learned potential, and not DFT (100 atoms): 24 s on one shared H100.", "rev-vdW-DF2 force constants of an adsorbate by finite differences in our DFT code, 2 runs (100 atoms): 1,561 to 1,599 s each on 16 vCPUs (AMD EPYC, Intel Xeon)."]}